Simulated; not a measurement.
{"formula": "La3Ni2B2N3", "space_group": "I4/mmm", "property": "optical response and colour of a metal", "method": {"name": "r²SCAN", "program": "dft", "known_error": "In our tests on 21 metals, its reflectance near 633 nm missed the measured one by 4 percentage points in the median, but by 19 to 28 in copper, TiN and AuAl₂, and in an earlier test by 38 in VN."}, "notes": ["The spectrum is that of independent particles, without local fields or spin–orbit coupling. The free electrons' damping isn't calculated, but taken as 0.1 eV. The transitions between bands are smeared by 0.1 eV, and their lifetimes, which would smooth peaks and dips, are left out.", "A reflectance is a flat surface's at normal incidence, and the colour is that of its mirror reflection in daylight. They and ε are means over polarisations. The film is free-standing and has that mean ε, and the sunlight is AM1.5G. The sphere is far smaller than the wavelength, and a value for a range is a mean over photon energy.", "r²SCAN misplaces the f levels of La, so the transitions from or to them are unreliable.", "The lowest plasmon is taken as the first energy at which ε₁ rises through zero with an ε₂ under 2, or under 5 if that zero is sharp. The strongest peak of energy loss can lie far higher."], "structure": {"cell": {"a": 3.761, "c": 19.882}, "sites": [["La", "2a", 0, 0, 0], ["La", "4e", 0, 0, 0.3691], ["Ni", "4d", 0, 0.5, 0.25], ["B", "4e", 0, 0, 0.2006], ["N", "2b", 0, 0, 0.5], ["N", "4e", 0, 0, 0.1279]], "relaxed_in": "r²SCAN", "starting_structure": "a measured one from the Crystallography Open Database"}, "values": {"unscreened_plasma_energy_of_free_electrons_eV": 4.22, "least_unscreened_plasma_energy_over_polarisations_eV": 2.68, "polarisation_of_plasmon_and_onset": "across c", "lowest_plasmon_eV": 1.49, "interband_onset_eV": null, "width_of_clear_window_above_plasmon_eV": 0.0, "reflectance_percent": {"450 nm": 35, "550 nm": 34, "633 nm": 29, "650 nm": 28}, "permittivity_at_633_nm": {"ε1": 7.2, "ε2": 6.3}, "interband_ε2": {"0.5 eV": 24, "0.75 eV": 5.5, "1 eV": 1.8, "1.25 eV": 1.2, "1.5 eV": 4.2, "2 eV": 6.4, "3 eV": 9.2, "5 eV": 5.4}, "colour_CIELAB": {"L*": 64, "a*": -6, "b*": -2, "C*": 6}, "sunlight_absorbed_by_an_opaque_piece_percent": 56, "daylight_through_a_10_nm_film_percent": 43, "width_of_hyperbolic_range_eV": 0.25, "absorption_of_a_small_sphere_in_water_um2_per_um3": {"400 to 700 nm": 15, "700 to 1350 nm": 16}, "mean_interband_ε2_from_800_to_2500_nm": 5.2}, "ground_state": {"method": "r²SCAN", "program": "dft", "energy_above_hull_meV_per_atom": 14, "magnetic_order": "none"}, "notes_on_the_results": {"notes": ["The free electrons' plasma energy is 4.22 eV (4.8 across c and 2.7 along c). The plasmon is given for light polarised across c, where the crystal conducts best. With the transitions between bands, the lowest plasmon lies at 1.49 eV, where that polarisation's ε₁ rises through zero and ε₂, with the free electrons' part, is 2.5. With such a loss a zero counts only if its width is under a fifth of its energy, and this one's is 0.28 eV, which depends on the assumed damping. By axis, the lowest plasmons are: 1.49 eV across c and 1.06 eV along c.", "Up to 8 eV, the mean ε₂ of the transitions between bands has local peaks of 11 at 2.6 eV and 7.0 at 5.8 eV. For light polarised across c, the ε₂ of the transitions between bands is already over 1 at 0.3 eV, the lowest energy that is looked at, so no onset is given. But it falls under 1 higher up. Counting only energies below 5 eV, it stays there longest from 1.00 eV, and that stretch ends at 1.27 eV. It is over 1 at the plasmon, so no clear window, in which it would stay under 1, opens there.", "At 633 nm, by axis, ε is 4.7 + 5.1i across c and 12 + 8.7i along c. Depending on the polarisation, it reflects 24% across c and 37% along c, a contrast of 13 points.", "Between 0.5 and 5 eV, a small sphere of it in water absorbs with its most prominent peak at 1.32 eV, where its cross-section for each volume is 45 μm² per μm³ and ε is −3.6 + 2.1i for the polarisation that absorbs most. The sphere's plasmon needs ε₁ near −3.5 and a small ε₂.", "From 1.12 eV to 1.37 eV the crystal is hyperbolic: ε₁ is negative for one polarisation and positive for another, and in both larger in size than ε₂. The loss matters least at 1.21 eV, where ε is −6.7 + 2.2i across c and 6.3 + 2.0i along c. Its lower end is set by the positive ε₁, where ε is 2.3 + 2.6i along c. Its upper end is set by the negative ε₁, where ε is −2.1 + 2.2i across c."]}, "run_times": {"this_property": ["r²SCAN single point with independent-particle optics (10 atoms, 512 k-points, 90 empty bands): 13 min on 4 vCPUs (AMD EPYC)."]}}